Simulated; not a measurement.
{"formula": "MnFe5Co6", "space_group": "Immm", "property": "magnetic moments under pressure", "method": {"name": "r²SCAN, from cells of slightly less and more volume with the shape and atoms relaxed, at 0 K", "program": "dft", "known_error": "In our tests of r²SCAN on three strongly magnetic metals, the net moment's fall with pressure was within 12% of the measured one in two of them, but three times too small in YFe₂, and in 29 crystals whose d ln m/d ln V was 1 or more, another meta-GGA found no magnetic order in half, and typically differed by a factor of two in the rest."}, "notes": ["The remaining notes are on the crystal's structure and ground state.", "r²SCAN can give a metal moments that are too large, or that the real one lacks, and can choose the wrong order."], "structure": {"cell": {"a": 4.023, "b": 5.69, "c": 12.062}, "sites": [["Mn", "2a", 0, 0, 0], ["Fe", "2d", 0.5, 0, 0.5], ["Fe", "4i", 0, 0, 0.3331], ["Fe", "4j", 0.5, 0, 0.1654], ["Co", "4h", 0, 0.2448, 0.5], ["Co", "8l", 0, 0.2526, 0.1685]], "relaxed_in": "r²SCAN", "starting_structure": "a calculated one from the Alexandria database"}, "values": {"log_moment_slope_with_log_volume": 0.33, "hydrostatic_bulk_modulus_GPa": 198}, "ground_state": {"method": "r²SCAN", "program": "dft", "energy_above_hull_meV_per_atom": 0, "magnetic_order": "ferromagnetic"}, "notes_on_the_results": {"notes": ["With 2% less and more volume (steps of 0.02 in ln V), and the shape and atoms relaxed, in the same magnetic order, the pressure changes by +4.13 and −3.80 GPa, which is a bulk modulus of 198 GPa. Each 1% of volume changes a by 0.33%, b by 0.34% and c by 0.33%.", "The integral of the spin density's size, which is 2.67 μB per atom, changes by −0.68% when squeezed and by +0.63% when stretched, so d ln m/d ln V is 0.33. The net moment changes by −0.106 and +0.084 μB per formula unit."]}, "run_times": {"this_property": ["r²SCAN relaxation in a fixed cell, 6 runs (12 atoms, 576 k-points, spin-polarised): from 28 s (1 step) to 44 s (3 steps) on 16 vCPUs (AMD EPYC), summing to 3.3 min."]}}